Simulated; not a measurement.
{"material": "amorphous SiO₂/largely crystalline HfO₂ with an oxide layer of 75% Pb and 25% Th", "family": "dipole layers between amorphous silica and largely crystalline hafnia", "design": {"dopant": "Pb", "codopant": "Th", "share": 25}, "added_cations_1e14_per_cm2": {"Pb": 5.44, "Th": 1.81}, "method": "Learned potentials made this structure. NEP89 quenched the two films, and PET-MAD relaxed them, and then, with every mass set to 25 u, melted the middle of the stack at 5000 K, held it at 3200 K for 4.5 ps, cooled it to 1400 K in 9 ps and then to 100 K, and relaxed it. r²SCAN at 500 eV (PAW, Γ point, dipole correction) then relaxed it for up to 12 steps, towards 0.12 eV/Å. Atoms tagged 0 stayed where the potentials put them, and those tagged 2 moved as one body. The undoped stacks' and crystalline oxides' values were calculated beforehand in the DFT code, with the same PAW files. A threshold shift is the vacuum step of a blank, which is the same stack with a layer of HfO₂, less this stack's.", "check_against_measurements": "This method missed its check: for six elements, differences between mean shifts were 0.32 V off, where 0.25 was allowed and predicting no change gives 0.44. That supports a large change's direction, and not its size. The other quantities are unchecked. No measured shift was compared for Pb. No measured shift was compared for Th.", "limits": "There is no silicon channel, gate metal or fixed charge, and the layer was put at the interface by hand. The potentials have no explicit long-range electrostatics. PET-MAD's energies favour large dipoles more than r²SCAN's do, so it probably exaggerates differences between layers. The slab's free faces can set its gap. The melt's height is fixed by an assumed volume for each oxide, which the added thickness mostly repeats.", "note": "This is one small glass. Its step scatters from glass to glass by 0.6 to 1.2 V, depending on the layer, so only the mean of many is a prediction. A state's shares are as the DFT code divides it among the atoms, and another division would give other shares.", "zero_of_the_shifts": "The blank only adds HfO₂ to HfO₂, which should shift nothing, yet its vacuum step lies 0.26 ± 0.05 V from that of the stack with no layer, for an unknown cause. So the zero of these shifts is unsure by about that much, and those from the blank were mostly more negative than the measured ones.", "threshold_shift_of_all_cells_V": {"mean": -0.705, "standard_error": 0.078, "cells": 128, "mean_from_the_stack_with_no_layer": -0.44}, "r2SCAN": {"vacuum_step_hafnia_less_silica_eV": -0.207, "slab_gap_eV": 3.742, "highest_filled_state_shares": {"O": 0.75, "Si": 0.02, "Hf": 0.02, "Th": 0.0, "Pb": 0.21}, "lowest_empty_state_shares": {"O": 0.41, "Si": 0.06, "Hf": 0.0, "Th": 0.0, "Pb": 0.52}, "threshold_shift_V": -1.21, "largest_force_left_eV_per_angstrom": 0.285, "dopants": {"Pb": {"effective_coordination_number": 4.6, "oxygen_bond_angstrom": 2.427, "share_of_its_oxygens_on_Si": 0.72, "share_of_its_oxygens_on_Hf": 0.48}, "Th": {"effective_coordination_number": 5.88, "oxygen_bond_angstrom": 2.361, "share_of_its_oxygens_on_Si": 0.33, "share_of_its_oxygens_on_Hf": 0.67}}, "Si_O_Si_bridges": 39, "oxygens_on_one_Si": 18, "O_O_bonds": 0}, "structure_from_the_learned_potentials": {"cell_angstrom": [10.5, 10.5, 30.0], "elements": "O O O O O O Si O O O O O Si Si O O Si O O Si O O Si Si O O O Si O Si Si O O O O O Si O O O Si O O Si Si Si O Si Si Si Si Si O O Si Si O O O O O Si O O Si O O O O O O O Hf O Hf Hf O Hf Hf Hf O Hf O O O O O O O Hf Hf O Hf Hf O O O O Hf O O O Hf O O O O Hf O O O O O Hf O O O Hf Hf Hf O Hf O O O Hf Hf O O O O O O O O O O Hf Hf O O O Hf O O O Th Pb O O O Pb O Pb O Pb Pb O O O Pb Th", "tags": "110111010000111101000011111101010110011010100010111110011111100110000001211121212222122121212111212211212112111221112111122221221122122221211122111111111111111111", "positions_angstrom": [[7.802, 5.133, 15.75], [3.214, 2.564, 12.612], [5.738, 10.232, 6.424], [2.57, 3.752, 14.963], [10.37, 10.325, 20.147], [4.186, 0.734, 10.927], [6.43, 6.566, 7.653], [2.841, 0.528, 16.429], [1.25, 0.537, 7.538], [0.655, 1.933, 5.417], [3.642, 8.702, 6.863], [6.142, 5.999, 9.174], [6.169, 2.143, 13.654], [4.748, 6.194, 9.986], [10.068, 1.31, 9.175], [2.612, 10.486, 12.96], [0.728, 7.141, 8.054], [2.197, 1.762, 9.63], [9.621, 7.134, 5.507], [8.644, 1.46, 8.392], [10.139, 5.967, 7.811], [3.02, 0.403, 5.745], [3.595, 3.695, 13.746], [9.469, 10.246, 12.031], [7.971, 10.035, 15.588], [7.923, 10.352, 11.413], [4.324, 7.672, 13.627], [9.144, 4.144, 15.875], [0.461, 9.756, 5.312], [4.811, 6.314, 12.969], [0.999, 1.764, 8.574], [3.68, 5.006, 10.094], [2.16, 6.698, 7.401], [0.896, 7.381, 9.642], [6.988, 2.33, 12.24], [4.944, 6.432, 6.938], [1.363, 0.512, 5.921], [7.844, 2.097, 9.731], [10.442, 0.684, 15.56], [7.773, 0.113, 8.166], [3.211, 0.454, 9.679], [8.379, 9.39, 5.995], [7.078, 1.888, 14.908], [7.14, 9.61, 7.052], [4.124, 10.233, 6.802], [3.674, 7.267, 7.574], [5.129, 0.879, 13.357], [10.28, 2.947, 6.402], [4.268, 10.356, 16.653], [9.545, 9.873, 15.198], [1.351, 8.574, 10.698], [7.997, 1.532, 11.259], [6.528, 7.446, 15.752], [0.056, 8.493, 7.458], [9.87, 8.713, 6.006], [3.725, 0.992, 12.476], [0.016, 9.407, 11.147], [1.969, 7.637, 11.854], [5.159, 3.357, 14.066], [10.263, 8.701, 16.076], [9.57, 9.66, 13.541], [9.252, 5.818, 6.455], [8.962, 2.128, 6.94], [5.269, 6.617, 11.459], [6.399, 5.838, 15.429], [9.746, 4.379, 5.811], [3.961, 7.389, 9.169], [6.796, 8.162, 7.716], [7.65, 5.815, 6.86], [4.055, 0.388, 8.296], [0.745, 3.134, 7.718], [2.326, 9.616, 9.932], [5.24, 6.693, 23.158], [9.153, 3.748, 20.198], [5.206, 5.364, 19.163], [7.097, 7.413, 20.334], [5.239, 2.809, 24.631], [8.33, 10.46, 19.682], [3.49, 4.105, 24.261], [0.101, 8.277, 20.389], [1.74, 2.809, 24.634], [6.991, 9.356, 24.259], [10.49, 0.326, 22.873], [6.99, 2.855, 22.677], [4.646, 9.255, 15.543], [5.242, 8.061, 24.629], [5.24, 0.001, 24.683], [9.617, 3.701, 14.424], [3.488, 2.854, 22.676], [3.34, 7.968, 20.427], [3.49, 9.355, 24.259], [6.225, 7.158, 18.465], [6.988, 4.105, 24.261], [0.093, 2.122, 20.436], [6.61, 9.464, 20.053], [4.953, 4.148, 20.767], [3.49, 0.327, 22.869], [7.072, 5.342, 20.085], [8.738, 6.691, 23.159], [10.493, 8.105, 22.672], [7.064, 1.414, 18.952], [8.636, 1.481, 21.035], [10.49, 9.353, 24.26], [1.882, 1.548, 21.107], [3.491, 5.578, 22.872], [3.668, 1.674, 18.931], [1.383, 3.956, 20.45], [1.74, 6.691, 23.157], [1.648, 8.712, 19.191], [2.852, 7.07, 16.308], [5.176, 5.497, 16.471], [8.74, 8.06, 24.63], [8.74, 0.002, 24.688], [6.914, 3.189, 20.318], [3.913, 9.764, 20.556], [6.08, 5.762, 13.829], [10.491, 2.853, 22.679], [7.631, 1.289, 16.794], [10.366, 5.213, 20.604], [3.308, 2.969, 20.432], [5.543, 0.804, 17.016], [5.241, 1.442, 23.158], [3.491, 8.104, 22.674], [1.74, 5.251, 24.684], [5.24, 5.251, 24.686], [4.717, 7.58, 16.969], [1.74, 1.441, 23.161], [8.741, 2.81, 24.634], [9.032, 0.206, 17.836], [5.356, 1.69, 20.986], [8.736, 5.251, 24.687], [6.988, 5.577, 22.871], [1.61, 6.904, 21.089], [6.994, 8.106, 22.673], [1.74, 8.059, 24.628], [6.992, 0.329, 22.871], [1.741, 0.0, 24.686], [5.11, 0.343, 19.481], [10.489, 4.105, 24.263], [8.808, 8.414, 19.381], [5.128, 6.961, 20.935], [9.009, 6.75, 21.119], [8.742, 1.442, 23.162], [10.488, 5.577, 22.873], [4.287, 9.376, 17.982], [3.314, 4.303, 18.651], [1.822, 5.616, 17.496], [8.814, 7.215, 17.205], [9.556, 1.422, 11.941], [0.643, 1.994, 18.557], [8.694, 2.932, 16.848], [4.355, 2.98, 16.979], [6.06, 3.654, 18.478], [2.288, 8.537, 14.065], [3.612, 5.169, 12.974], [6.32, 9.056, 13.984], [1.859, 5.332, 11.186], [3.677, 6.811, 18.717], [0.169, 6.386, 19.009], [10.299, 5.09, 16.585], [0.66, 2.256, 13.974], [0.95, 0.06, 17.737]]}, "structure_after_r2SCAN": {"cell_angstrom": [10.5, 10.5, 30.0], "elements": "O O O O O O Si O O O O O Si Si O O Si O O Si O O Si Si O O O Si O Si Si O O O O O Si O O O Si O O Si Si Si O Si Si Si Si Si O O Si Si O O O O O Si O O Si O O O O O O O Hf O Hf Hf O Hf Hf Hf O Hf O O O O O O O Hf Hf O Hf Hf O O O O Hf O O O Hf O O O O Hf O O O O O Hf O O O Hf Hf Hf O Hf O O O Hf Hf O O O O O O O O O O Hf Hf O O O Hf O O O Th Pb O O O Pb O Pb O Pb Pb O O O Pb Th", "tags": "110111010000111101000011111101010110011010100010111110011111100110000001211121212222122121212111212211212112111221112111122221221122122221211122111111111111111111", "positions_angstrom": [[7.914, 5.692, 15.853], [3.466, 2.831, 12.429], [5.738, 10.232, 6.424], [2.686, 3.725, 14.809], [10.401, 10.77, 20.137], [4.258, 0.806, 10.896], [6.43, 6.566, 7.653], [2.896, 0.945, 16.574], [1.25, 0.537, 7.538], [0.655, 1.933, 5.417], [3.642, 8.702, 6.863], [6.142, 5.999, 9.174], [6.368, 2.441, 13.578], [4.781, 6.247, 10.035], [10.071, 1.28, 9.158], [2.757, 10.82, 13.04], [0.728, 7.141, 8.054], [2.205, 1.787, 9.618], [9.621, 7.134, 5.507], [8.644, 1.46, 8.392], [10.139, 5.967, 7.811], [3.02, 0.403, 5.745], [3.768, 3.871, 13.661], [9.548, 10.507, 12.006], [8.023, 10.379, 15.608], [7.976, 10.578, 11.442], [4.389, 8.007, 13.542], [9.284, 4.717, 16.028], [0.461, 9.756, 5.312], [4.874, 6.593, 13.011], [0.999, 1.764, 8.574], [3.712, 5.077, 10.215], [2.16, 6.698, 7.401], [0.888, 7.455, 9.637], [7.073, 2.643, 12.099], [4.944, 6.432, 6.938], [1.363, 0.512, 5.921], [7.859, 2.208, 9.64], [10.377, 1.217, 15.57], [7.773, 0.113, 8.166], [3.239, 0.497, 9.693], [8.379, 9.39, 5.995], [7.482, 2.224, 14.665], [7.14, 9.61, 7.052], [4.124, 10.233, 6.802], [3.674, 7.267, 7.574], [5.321, 1.166, 13.286], [10.28, 2.947, 6.402], [4.43, 10.96, 16.522], [9.597, 10.331, 15.192], [1.333, 8.656, 10.702], [8.055, 1.745, 11.197], [6.554, 7.916, 15.79], [0.056, 8.493, 7.458], [9.87, 8.713, 6.006], [3.887, 1.234, 12.433], [0.032, 9.547, 11.162], [1.953, 7.762, 11.884], [5.335, 3.617, 14.04], [10.399, 9.244, 16.111], [9.693, 10.062, 13.556], [9.252, 5.818, 6.455], [8.962, 2.128, 6.94], [5.342, 6.749, 11.473], [6.454, 6.29, 15.544], [9.746, 4.379, 5.811], [3.961, 7.389, 9.169], [6.796, 8.162, 7.716], [7.65, 5.815, 6.86], [4.055, 0.388, 8.296], [0.745, 3.134, 7.718], [2.351, 9.669, 9.954], [5.239, 7.256, 23.268], [9.056, 4.146, 20.295], [5.272, 5.861, 19.15], [7.092, 7.937, 20.449], [5.238, 3.372, 24.742], [8.25, 10.96, 19.695], [3.488, 4.668, 24.372], [0.034, 8.727, 20.422], [1.739, 3.372, 24.744], [6.99, 9.919, 24.369], [10.489, 0.889, 22.983], [6.988, 3.418, 22.787], [4.657, 9.732, 15.483], [5.241, 8.624, 24.74], [5.238, 0.564, 24.794], [9.878, 4.336, 14.599], [3.487, 3.417, 22.787], [3.384, 8.405, 20.608], [3.489, 9.918, 24.369], [6.33, 7.668, 18.546], [6.986, 4.668, 24.372], [0.088, 2.545, 20.468], [6.543, 9.988, 20.274], [4.962, 4.666, 20.816], [3.489, 0.89, 22.98], [7.062, 5.846, 20.212], [8.737, 7.254, 23.27], [10.492, 8.669, 22.783], [6.897, 1.742, 18.842], [8.609, 1.897, 21.084], [10.489, 9.916, 24.371], [1.879, 2.121, 21.207], [3.49, 6.141, 22.983], [3.744, 2.311, 19.058], [1.274, 4.489, 20.529], [1.738, 7.254, 23.267], [1.417, 8.867, 18.9], [2.962, 7.661, 16.392], [5.264, 6.003, 16.637], [8.739, 8.623, 24.741], [8.738, 0.565, 24.799], [6.859, 3.702, 20.398], [3.568, 10.266, 20.399], [6.111, 6.112, 13.961], [10.49, 3.416, 22.79], [7.682, 1.774, 16.69], [10.191, 5.617, 20.793], [3.24, 3.607, 20.511], [5.56, 1.608, 16.435], [5.24, 2.005, 23.269], [3.49, 8.667, 22.785], [1.738, 5.814, 24.795], [5.238, 5.814, 24.796], [4.809, 8.174, 17.031], [1.739, 2.004, 23.271], [8.74, 3.373, 24.744], [9.013, 0.691, 17.85], [5.41, 2.184, 21.124], [8.735, 5.814, 24.798], [6.987, 6.14, 22.982], [1.63, 7.469, 21.156], [6.992, 8.669, 22.784], [1.738, 8.622, 24.738], [6.991, 0.892, 22.982], [1.74, 0.564, 24.797], [5.045, 0.843, 19.671], [10.488, 4.668, 24.374], [8.719, 8.936, 19.46], [5.141, 7.508, 21.081], [8.973, 7.312, 21.255], [8.741, 2.006, 23.273], [10.486, 6.14, 22.984], [4.784, 10.107, 17.902], [3.254, 5.022, 18.844], [1.737, 6.6, 17.887], [8.73, 7.815, 17.241], [9.634, 1.672, 11.803], [0.668, 2.435, 18.626], [8.703, 3.446, 16.861], [4.127, 3.526, 17.063], [6.078, 4.143, 18.543], [2.374, 8.856, 14.102], [3.696, 5.426, 13.07], [6.37, 9.417, 13.935], [1.897, 5.476, 11.318], [3.811, 7.514, 18.808], [-0.097, 6.828, 19.253], [10.355, 5.694, 16.811], [0.659, 2.725, 13.957], [0.9, 0.49, 17.717]]}, "run_times": ["melt and quench of 2 cells with the learned potential PET-MAD, 64 runs (162 atoms): 2,107 to 6,017 s each on 4 vCPUs (AMD EPYC, Intel Xeon).", "r²SCAN relaxation, 128 runs (162 atoms): 150 to 1,161 s each on 16 vCPUs (AMD EPYC, Intel Xeon).", "HSE06 single point, 4 runs (162 atoms): 513 to 1,019 s each on 16 vCPUs (AMD EPYC, Intel Xeon)."]}